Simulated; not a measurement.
{"formula": "KLiTlBi", "space_group": "R3m", "property": "refractive index and optical absorption", "method": {"name": "r²SCAN+rVV10 by independent particles, moved to HSE06's gap, without excitons, local fields, phonons or spin–orbit coupling", "program": "dft", "known_error": "In our test on PbTe, whose gap spin–orbit coupling nearly closes, this method falsely made it a solar cell of 28% efficiency."}, "notes": ["Coordinates of k are in the reciprocal axes of the conventional cell.", "The remaining notes are on the crystal's structure and ground state.", "Without spin–orbit coupling, the gap in r²SCAN+rVV10 of a compound of Pb, Bi or Po can be far wider than the real one, as it is in PbTe and Bi₂Te₃.", "With spin–orbit coupling a gap in r²SCAN+rVV10 is usually too narrow, so it needn't be nearer the real one than the gap without."], "caution": "Some of these results are doubtful; see the notes after them.", "structure": {"cell": {"a": 4.833, "c": 19.383}, "sites": [["K", "3a", 0, 0, 0], ["Li", "3a", 0, 0, 0.2009], ["Tl", "3a", 0, 0, 0.7847], ["Bi", "3a", 0, 0, 0.5409]], "relaxed_in": "r²SCAN+rVV10", "starting_structure": "a calculated one from the Alexandria database"}, "values": {"refractive_index_at_long_wavelengths": 3.55, "electronic_permittivity": 12.6, "refractive_index_at_589_nm": 4.43, "refractive_index_at_589_nm_by_polarisation": {"across c": 4.77, "along c": 3.69}, "birefringence_at_long_wavelengths": 0.295, "birefringence_at_589_nm": 1.083, "abbe_number": null, "onset_of_direct_absorption_at_1_per_μm_eV": 1.22, "onset_above_band_gap_eV": 0.93, "onset_of_direct_absorption_at_10_per_μm_eV": 1.24, "direct_absorption_at_589_nm_per_μm": 39, "efficiency_of_an_ideal_solar_cell_0.5_μm_thick_by_direct_absorption_percent": 2.2}, "ground_state": {"method": "r²SCAN+rVV10", "program": "dft", "energy_above_hull_meV_per_atom": 27, "magnetic_order": "none"}, "notes_on_the_results": {"notes": ["Spin–orbit coupling takes much of HSE06's gap, so this spectrum, which lacks it, may be far from the real one.", "Every transition is moved up by 0.11 eV, which makes the least direct gap 1.22 eV, as in HSE06. The band gap in HSE06 is 0.29 eV, and without phonons nothing is absorbed between the two.", "The transition across r²SCAN+rVV10's least direct gap, at a point near k = (0, 0.11, 1.4), is allowed: its Kane energy 2|p|²/m is 1.92 eV, as a mean over polarisations (0.77 across c and 4.2 along c).", "Up to 8 eV, the mean ε₂, smoothed by 0.1 eV, has peaks of 19 at 2.3 eV, 19 at 2.8 eV and 13 at 3.8 eV.", "Light of 589 nm lies above the direct gap, so the index there is the real part of a complex one, which we haven't tested and which can change fast with the wavelength. The mean index doesn't rise from 656 nm to 486, where it is 4.78 and 3.48, so it has no Abbe number.", "Sunlight (AM1.5G) offers 69.0 mA/cm² above the band gap of 0.29 eV, of which a film 500 nm thick on a mirror, with no reflection at its front, absorbs 39.0 by direct transitions. With only the radiative loss of a perfect absorber with that gap, a film's efficiency would be 2.2%. With so indirect a gap a real film also absorbs with a phonon's help, as silicon does, and could be far more efficient.", "Spin–orbit coupling, which is left out, leaves little or no band gap, and may move the onsets too. A solar cell's efficiency could be far from this one.", "The onsets share the error of HSE06's gap. In our tests on 27 semiconductors to which it gave under 1 eV, HSE06 missed the measured gap by 0.2 eV on average.", "The remaining notes are on the crystal's structure and ground state.", "Spin–orbit coupling takes the ground state's density of states at the Fermi level from 0.00 to 0.06 per eV per atom."]}, "run_times": {"this_property": ["HSE06 single point with band energies (4 atoms, 196 k-points, bands at 4 k-points): 25 s on 16 vCPUs (Intel Xeon).", "r²SCAN+rVV10 single point with independent-particle optics (4 atoms, 256 k-points, 44 bands, k·p interpolation between the k-points): 33 s on 4 vCPUs (Intel Xeon).", "r²SCAN+rVV10 single point with independent-particle optics (4 atoms, 256 k-points, 1 k-point for the optics, 8 empty bands): 24 s on 4 vCPUs (Intel Xeon).", "Together these used 10 vCPU-minutes."]}}